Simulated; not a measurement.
{"formula": "MgCuP", "space_group": "Pnma", "property": "point defect", "of": {"defect": "Mg vacancy"}, "method": {"name": "HSE06 supercell at one k-point, with the atoms held where r²SCAN left them after a search in PBEsol, and corrected for its size", "program": "VASP 6.6.1, with our DFT code for the band gap and the permittivities, and pydefect 0.10.1 for the correction", "known_error": "This sort of defect wasn't checked systematically, but donors' levels deeper than 0.1 eV were 0.3 eV from measured ones on average, and anion vacancies' 0.5 eV."}, "notes": ["Charges from +2 to −2 were calculated, in a supercell of 48 atoms whose images lie 9.6 Å apart. There, at one mean-value k-point, away from Γ, VASP relaxed 18 defect structures with PBEsol, and then, with r²SCAN, the best at each charge that the defect held. A relaxation stops, often at its first step in the second functional, once it is predicted to gain under 4 meV more in the first or 8 meV in the second, and that gain is counted. One that runs out of steps may have up to 50 meV left. The size correction (after Kumagai and Oba) uses a static permittivity of 20 to 23 by axis.", "At a charge of 0 or above, the vacancy's holes can bond the anions around it in many ways. So further starting structures brought those anions together, or moved one towards the empty site. The most promising new structures, if any, were also relaxed in r²SCAN, and count where it finds them clearly lower. A still lower one isn't ruled out.", "A shallow level's depth isn't the hybrid's own, since the model takes its mass and permittivity from the study in r²SCAN."], "caution": "Some of these results are doubtful; see the notes after them.", "values": {"host_band_gap_eV": 0.49, "stable_charges": [0, -1, -2], "transition_levels": [{"charges": "0/-1", "above_valence_band_eV": 0.01, "below_conduction_band_eV": 0.48, "kind": "shallow acceptor"}, {"charges": "-1/-2", "above_valence_band_eV": 0.05, "below_conduction_band_eV": 0.45, "kind": "shallow acceptor"}]}, "structure": {"cell": {"a": 6.494, "b": 3.824, "c": 7.089}, "sites": [["Mg", "4c", 0.0311, 0.25, 0.1802], ["Cu", "4c", 0.1253, 0.25, 0.5615], ["P", "4c", 0.2537, 0.25, 0.8785]], "relaxed_in": "r²SCAN", "starting_structure": "a calculated one from the Materials Project"}, "ground_state": {"method": "r²SCAN", "program": "our DFT code", "energy_above_hull_meV_per_atom": 0, "magnetic_order": "none"}, "notes_on_the_results": {"notes": ["VASP then ran HSE06 on two of the defect's structures and on the perfect cell, with the atoms held. Those are the states that were stable in r²SCAN or might become so, and the hybrid hasn't tested any other charge. The valence-band top is the perfect cell's highest level, moved by r²SCAN's step from its k-point to the true top, and the gap of 0.5 eV is HSE06's by our DFT code.", "As the Fermi level rises through the gap, the defect's charge goes from 0 to −1, then −2. (0/−1) is shallow: no deeper state of its hole was found, and a hydrogen-like model with a calculated band mass of 0.4 free-electron masses binds it by roughly 0.012 eV. (−1/−2) is shallow: no deeper state of its hole was found, and a hydrogen-like model with a calculated band mass of 0.4 free-electron masses binds it by roughly 0.046 eV. No positive state was found to be stable in the gap.", "Counting from the valence-band top, the study from r²SCAN's energies, in the same gap, has (0/−1) shallow, about 0.012 eV from the valence-band top by a hydrogen-like model; (−1/−2) shallow, about 0.046 eV from the valence-band top by a hydrogen-like model.", "At a charge of −2, its 5 nearest P (at first 2.58 to 2.75 Å away) move by under 0.05 Å on average, and its 6 nearest Cu (at first 2.77 to 3.14 Å away) move about 0.05 Å inwards.", "In HSE06 some of the charge is in a band at a charge of −1, so that state is left out.", "These further numbers aren't settled. A state at a charge of −1 isn't counted, since some of the charge is in a band. If it is counted, then by HSE06's own states, at −1 and −2, (−1/−2) lies 0.07 eV above the valence-band top. The energy of so spread a hole depends on the cell. At its one k-point, the perfect crystal's highest filled level lies 0.46 eV below the valence-band top, and the hole gains up to 0.19 eV by exchange with itself.", "The remaining notes are on the crystal's structure and ground state.", "In r²SCAN, a gap as narrow as this crystal's is often half the real one, or less."]}, "run_times": {"this_property": ["Our DFT code, r²SCAN single point (12 atoms, 54 k-points): 8 s on 4 vCPUs (AMD EPYC).", "Our DFT code, HSE06 single point with band energies (12 atoms, 108 k-points, bands at 3 k-points): 89 s on 16 vCPUs (AMD EPYC).", "Our DFT code, r²SCAN single point with band energies (12 atoms, 108 k-points, bands at 4 k-points): 9 s on 4 vCPUs (AMD EPYC).", "Our DFT code, r²SCAN DFPT Γ-point phonons, permittivity and Born charges with their ground state (12 atoms, 128 k-points, 432-point k-mesh for the density and further k-points of its own for the field's response): 1.9 min on 16 vCPUs (AMD EPYC).", "pydefect, finite-size charge corrections, 11 runs: 2 to 3 s each on 4 vCPUs, summing to 23 s.", "Its runs, timed or not, include those on the perfect crystal, and the semilocal search for the defect's structures."]}}